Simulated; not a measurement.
{"formula": "CaZnSi2O6", "space_group": "C2/c", "property": "point defect", "of": {"defect": "Al on Zn's site"}, "method": {"name": "HSE06 supercell at one k-point, with the atoms held where r²SCAN left them after a search in PBEsol, and corrected for its size", "program": "VASP 6.6.1, with our DFT code for the band gap and the permittivities, and pydefect 0.10.1 for the correction", "known_error": "Twenty donors' levels were 0.13 eV from measured ones on average, but the eight deeper than 0.1 eV were 0.3 off and the worst 1.2."}, "notes": ["Charges from +1 to −1 were calculated, in a supercell of 80 atoms whose images lie 9.8 Å apart. There, at one mean-value k-point, away from Γ, VASP relaxed eleven defect structures with PBEsol, and then, with r²SCAN, the best at each charge that the defect held. A relaxation stops, often at its first step in the second functional, once it is predicted to gain under 4 meV more in the first or 8 meV in the second, and that gain is counted. One that runs out of steps may have up to 50 meV left. The size correction (after Kumagai and Oba) uses a static permittivity of 8.1 to 10.8 by axis.", "Only the nearest neighbours are listed, so longer bonds may be left out.", "The remaining notes are on the crystal's structure and ground state.", "The gap in r²SCAN is typically 20 to 30% too narrow, by our tests."], "caution": "Some of these results are doubtful; see the notes after them.", "structure": {"cell": {"a": 9.815, "b": 8.95, "c": 5.256, "beta": 105.93}, "sites": [["Ca", "4e", 0, 0.2009, 0.25], ["Zn", "4e", 0, 0.5943, 0.25], ["Si", "8f", 0.2136, 0.0927, 0.7699], ["O", "8f", 0.1164, 0.4111, 0.1439], ["O", "8f", 0.1396, 0.2492, 0.6775], ["O", "8f", 0.1499, 0.0186, 0.005]], "relaxed_in": "r²SCAN", "starting_structure": "a measured one from the Crystallography Open Database"}, "values": {"host_band_gap_eV": 6.17, "stable_charges": [1, -1], "transition_levels": [{"charges": "+1/-1", "above_valence_band_eV": 5.61, "below_conduction_band_eV": 0.56}]}, "ground_state": {"method": "r²SCAN", "program": "our DFT code", "energy_above_hull_meV_per_atom": 10, "magnetic_order": "none"}, "notes_on_the_results": {"notes": ["VASP then ran HSE06 on three of the defect's structures and on the perfect cell, with the atoms held. Those are the states that were stable in r²SCAN or might become so, and the hybrid hasn't tested any other charge. The valence-band top is the perfect cell's highest level, moved by r²SCAN's step from its k-point to the true top, and the gap of 6.2 eV is HSE06's by our DFT code.", "As the Fermi level rises through the gap, the defect's charge goes from +1 to −1. (+1/−1) lies 5.61 eV above the valence-band top and 0.56 eV below the conduction-band bottom. It takes more than one electron at once (negative U), and there the charge 0 lies 0.50 eV higher by a hydrogen-like estimate.", "Counting from the valence-band top, the study from r²SCAN's energies, in the same gap, has (+1/−1) at 5.57 eV.", "At a charge of +1, it has 6 O at 1.92 to 1.99 Å, where Zn had 6 O at 2.07 to 2.16 Å. At a charge of −1, it has 6 O at 1.87 to 2.03 Å, where Zn had 6 O at 2.07 to 2.16 Å, and one Si atom has moved 0.9 Å off its site.", "At a charge of −1 the extra electrons spread widely from each of the search's usual starting structures that settled in PBEsol, whose conduction band lies too low. So four distorted starting structures were relaxed again at a k-point where that band lies 0.89 eV higher. The lowest structure that kept those electrons localised was relaxed in r²SCAN at the usual k-point, and kept them there too.", "HSE06 often makes so wide a gap too narrow, by a few tenths of an eV or, in the widest, by over 2 eV, so levels may lie further from one edge or both than is given, and one just inside the true gap may be missed."]}, "run_times": {"this_property": ["Our DFT code, r²SCAN single point (20 atoms, 45 k-points): 12 s on 4 vCPUs (AMD EPYC).", "Our DFT code, HSE06 single point with band energies (20 atoms, 30 k-points, bands at 2 k-points): 49 s on 16 vCPUs (AMD EPYC).", "Our DFT code, r²SCAN single point with band energies (20 atoms, 90 k-points, bands at 4 k-points): 29 s on 4 vCPUs (AMD EPYC).", "Our DFT code, r²SCAN DFPT Γ-point phonons, permittivity and Born charges with their ground state (20 atoms, 45 k-points, further k-points of its own for the field's response): 28 s on 16 vCPUs (AMD EPYC).", "pydefect, finite-size charge corrections, 16 runs: 2 to 3 s each on 4 vCPUs, summing to 42 s.", "Its runs, timed or not, include those on the perfect crystal, and the semilocal search for the defect's structures."]}}